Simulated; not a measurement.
{"formula": "HfV2", "space_group": "Fd-3m", "property": "relaxed structure and ground state", "method": {"name": "optB88-vdW", "program": "VASP 6.6.1", "in_general": "The crystal is relaxed with density functional theory in VASP, a plane-wave PAW code, using optB88-vdW, a nonlocal van der Waals functional, with spin. DFT starts from a learned potential's guess (PET-MAD or PET-OMat) where that lies near the starting structure, and from the starting structure too where the guess goes far. A few collinear magnetic orders are tried wherever a moment survives, and the relaxation keeps the starting symmetry unless such an order lowers it. All this is at 0 K, for perfectly ordered crystals, without zero-point energy, spin–orbit coupling or a Hubbard U. VASP gives the energies, forces and stresses, and our own optimiser moves the atoms and the cell, with the stress corrected for the finite cutoff."}, "structure": {"origin_choice": 2, "cell": {"a": 7.278}, "sites": [["Hf", "8a", 0.125, 0.125, 0.125], ["V", "16d", 0.5, 0.5, 0.5]], "relaxed_in": "optB88-vdW", "starting_structure": "a measured one from the Crystallography Open Database", "before_relaxation": {"space_group": "Fd-3m", "origin_choice": 2, "cell": {"a": 7.387}, "sites": [["Hf", "8a", 0.125, 0.125, 0.125], ["V", "16d", 0.5, 0.5, 0.5]]}}, "values": {"volume_Å3_per_atom": 16.06, "density_g_per_cm3": 9.66, "formation_energy_eV_per_atom": 0.029, "band_gap_eV": 0.0, "magnetic_order": "none"}, "measured": ["Measured at an unlisted temperature: a = 7.387 Å (Rapp and Benediktsson, Physics Letters A 74, 449, 1979; COD 1538991). The relaxed volume is 4.4% smaller."], "notes_on_the_results": {"notes": ["Relaxed HfV₂: space group Fd-3m, 6 atoms in the primitive cell, 16.06 Å³ per atom, 9.66 g/cm³", "Neighbours: Hf has 12 V at 3.02 Å and 4 Hf at 3.15 Å. V has 6 V at 2.57 Å and 6 Hf at 3.02 Å [icosahedron].", "Formation energy: 0.029 eV per atom, from hcp Hf (space group P6_3/mmc) and bcc V (space group Im-3m).", "Magnetism: no moments. No lower state came from starting with parallel or opposed spins. The first, coarse run had moments, which died in the relaxation.", "Band gap (optB88-vdW): none, so it is a metal. The density of states at the Fermi level, averaged over about 0.1 eV, is 2.19 per eV per atom."]}, "run_times": {"this_calculation": ["VASP, optB88-vdW single point, 10 runs: from 40 s (6 atoms, 4×4×4 k-mesh, spin-polarised, light settings) to 2.4 min (12 atoms, 108 k-points, spin-polarised, light settings) on 16 vCPUs (AMD EPYC), summing to 14 min.", "The learned potential PET-OMat, finite-difference Hessian to precondition DFT's relaxation, 2 runs (6 atoms): 10 to 11 s each on 4 vCPUs (AMD EPYC).", "VASP, optB88-vdW relaxation, 2 runs (6 atoms, 6×6×6 k-mesh, spin-polarised, 3 steps): 3.9 to 4.7 min each on 16 vCPUs.", "VASP, optB88-vdW single point with band energies (6 atoms, 8×8×8 k-mesh, bands at 51 k-points): 1.8 min on 16 vCPUs (AMD EPYC).", "Together these used 6.5 vCPU-hours."]}}